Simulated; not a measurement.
{"formula": "BaYAuTeSe2", "space_group": "Cmcm", "property": "Seebeck coefficient against doping and temperature", "of": {"carriers": "holes"}, "method": {"name": "Boltzmann equation at a constant relaxation time, on HSE06's bands with spin–orbit coupling, as our own script fitted them to its levels and r²SCAN's", "program": "The DFT code and BoltzTraP2 26.3.1", "known_error": "In our only tests with gaps over 1 eV in r²SCAN, on three oxides and TiCoSb, whose gaps reach 2.2 eV, it fell short of all 14 measured coefficients, typically by a third. Our checks add no k-points between the lines that a note describes, so a value can occasionally be off by several times what they show, above all where many bands cross near an edge, as in a supercell."}, "notes": ["Each mass is that of one parabolic band with as many holes and the same conductivity or Seebeck coefficient.", "While one sign of carrier conducts, the coefficient depends on how the relaxation time changes with energy, and not on its length. The second set of values has scattering in proportion to the density of states, which in doped crystals missed measurements by more, nearly always falling short, and sometimes had the wrong sign.", "The highest power factor is sought among the dopings of 10¹⁷ to 10²¹ per cm³ that give the coefficient the carriers' own sign, and leave the Fermi level within 0.5 eV of the gap.", "Doping only moves the Fermi level in the static crystal's bands, which is crude at 10²¹ per cm³. Phonon drag and polarons are left out, and whether the crystal can be so doped or so heated isn't calculated.", "The remaining notes are on the crystal's structure and ground state.", "Without spin–orbit coupling, a narrow gap in r²SCAN+rVV10 of a compound of Sb, Te, Hg or Tl can be too wide as well as too narrow."], "caution": "Some of these results are doubtful; see the notes after them.", "values": {"net_doping_per_cm3": [1e+18, 1e+19, 1e+20, 1e+21], "seebeck_coefficient_microvolt_per_K": {"300 K": [454, 262, 102, 27], "600 K": [547, 351, 165, 51], "900 K": [599, 401, 210, 73]}, "seebeck_coefficient_with_scattering_by_density_of_states_microvolt_per_K": {"300 K": [383, 195, 68, -2], "600 K": [490, 295, 123, 5], "900 K": [545, 348, 162, 19]}, "seebeck_coefficient_by_axis_microvolt_per_K": {"a": {"300 K": [456, 264, 104, 23], "600 K": [548, 352, 165, 46], "900 K": [598, 400, 208, 70]}, "b": {"300 K": [398, 204, null, null], "600 K": [481, 284, null, null], "900 K": [null, null, null, 146]}, "c": {"300 K": [454, 263, 102, 32], "600 K": [548, 351, 166, 57], "900 K": [602, 404, 214, 75]}}, "conductivity_over_relaxation_time_1e18_per_ohm_m_s": {"300 K": [0.063, 0.62, 5.3, 31], "600 K": [0.052, 0.52, 4.8, 30], "900 K": [0.046, 0.45, 4.3, 29]}, "conductivity_over_relaxation_time_by_axis_1e18_per_ohm_m_s": {"a": {"300 K": [0.12, 1.1, 10, 55], "600 K": [0.099, 0.98, 9.0, 54], "900 K": [0.086, 0.85, 8.0, 53]}, "b": {"300 K": [0.0043, 0.039, null, null], "600 K": [0.0021, 0.02, null, null], "900 K": [null, null, null, 1.1]}, "c": {"300 K": [0.068, 0.66, 5.7, 37], "600 K": [0.057, 0.56, 5.1, 36], "900 K": [0.05, 0.49, 4.6, 34]}}, "undoped_seebeck_coefficient_microvolt_per_K": {"900 K": 122}, "undoped_seebeck_coefficient_with_scattering_by_density_of_states_microvolt_per_K": {"900 K": 323}, "undoped_seebeck_coefficient_by_axis_microvolt_per_K": {"a": {"900 K": 69}, "b": {"900 K": -826}, "c": {"900 K": 456}}, "undoped_conductivity_over_relaxation_time_1e18_per_ohm_m_s": {"900 K": 0.0011}, "undoped_conductivity_over_relaxation_time_by_axis_1e18_per_ohm_m_s": {"a": {"900 K": 0.0021}, "b": {"900 K": 0.0002}, "c": {"900 K": 0.00089}}, "undoped_carriers_of_each_sign_per_cm3": {"900 K": 1.3e+16}, "fermi_level_below_the_valence_band_top_eV": {"300 K": [-0.07, 0.0, 0.09, 0.39], "600 K": [-0.2, -0.08, 0.06, 0.38], "900 K": [-0.36, -0.18, 0.02, 0.36]}, "conductivity_mass_in_electron_masses": {"300 K": [0.45, 0.46, 0.53, 0.91], "600 K": [0.54, 0.54, 0.59, 0.93], "900 K": [0.62, 0.62, 0.66, 0.96]}, "seebeck_mass_in_electron_masses": {"300 K": [0.73, 0.75, 0.8, 0.89], "600 K": [0.76, 0.76, 0.75, 0.86], "900 K": [0.76, 0.76, 0.75, 0.84]}, "highest_power_factor_over_relaxation_time_1e10_W_per_m_K2_s": {"300 K": 6.1, "600 K": 13, "900 K": 20}, "doping_at_that_power_factor_per_cm3": {"300 K": 5e+19, "600 K": 1e+20, "900 K": 2e+20}, "seebeck_coefficient_at_that_power_factor_microvolt_per_K": {"300 K": 141, "600 K": 162, "900 K": 161}, "gap_of_these_bands_eV": 1.43}, "structure": {"cell": {"a": 4.258, "b": 14.599, "c": 11.135}, "sites": [["Ba", "4c", 0, 0.2262, 0.25], ["Y", "4a", 0, 0, 0], ["Au", "4c", 0, 0.5312, 0.25], ["Te", "4c", 0, 0.91, 0.25], ["Se", "8f", 0, 0.3692, 0.5547]], "relaxed_in": "r²SCAN+rVV10", "starting_structure": "a calculated one from the Open Quantum Materials Database"}, "ground_state": {"method": "r²SCAN+rVV10", "program": "dft", "energy_above_hull_meV_per_atom": 96, "magnetic_order": "none"}, "notes_on_the_results": {"notes": ["The bands are r²SCAN's, corrected by a fit to HSE06's own levels at 36 k-points. Near the edges the fit misses a point that is left out of it by about 3 meV, on average.", "The bands have a gap of 1.43 eV, against a gap of 1.09 eV in r²SCAN with spin–orbit coupling.", "Within 0.3 eV of their top, the valence bands have maxima at Γ (one valley).", "The sums count the calculated bands' states within 1.2 eV of the band edges, with BoltzTraP2's limit on the Fermi function's argument (fd._FD_XMAX) set to 60. For the second set, our script finds the mean squared velocity at each energy in bins of 0.005 meV, on up to eight randomly shifted k-meshes.", "BoltzTraP2 interpolated the bands from 286 k-points that symmetry leaves distinct, and misses further points near the edges by about 1 meV. The crystal's lattice planes lie up to 11.1 Å apart, so each k-point near a band edge was put on a line of 12 across the zone, at right angles to those planes. As a check, the sums were repeated with lines of half as many, and with a Fourier series that is smoother from one line to the next, each time with other random shifts. That changes the given tables of Seebeck coefficients and conductivities by 4% or less, with a coefficient's size taken as at least 86 μV/K and at most 500. The values along an axis are null wherever it conducts under 2% as well as the best, since the fit's errors of a few meV can exceed the bands' own dispersion along it.", "The undoped values hang on the gap, and the coefficient above all on the assumption that electrons and holes have the same relaxation time. At 900 K they hold only for a perfect crystal, since a real one's defects can outnumber so few carriers. At 300 and 600 K so few carriers cross the gap that they aren't given.", "The values without an axis are for grains of all orientations side by side. It can conduct under 5% as well along b as it does at best, so the coefficient there is of little use, and a few carriers of the other sign can set it."]}, "run_times": {"this_property": ["r²SCAN single point, 2 runs (12 atoms): 9 s (24 k-points) and 18 s (120 k-points) on 4 vCPUs (AMD EPYC).", "r²SCAN single point with band energies, 4 runs (12 atoms, 24 k-points): from 12 s (bands at 8 k-points) to 26 s (bands at 52 k-points) on 4 vCPUs (AMD EPYC), summing to 72 s.", "r²SCAN+SOC single point with band energies, 5 runs (12 atoms, 24 k-points): from 13 s (bands at 6 k-points) to 70 s (bands at 58 k-points) on 16 vCPUs (Intel Xeon), summing to 3.0 min.", "Gaussian-process model of a hybrid's correction to the bands, 3 runs: 1 s each on 4 vCPUs (AMD EPYC), summing to 3 s.", "HSE06+SOC single point with band energies, 3 runs (12 atoms, 12 k-points, light settings): from 1.7 min (bands at 9 k-points) to 2.5 min (bands at 12 k-points) on 32 vCPUs (Intel Xeon), summing to 6.0 min.", "r²SCAN+SOC single point with band energies, 2 runs (12 atoms, 24 k-points, bands at 79 k-points): 97 to 98 s each on 16 vCPUs (Intel Xeon).", "BoltzTraP2, band interpolation and Boltzmann transport, 3 runs (12 atoms, 8 bands): from 8 s (219 irreducible k-points) to 12 s (286 irreducible k-points) on 4 vCPUs (AMD EPYC), summing to 31 s.", "BoltzTraP2, band interpolation and search for valleys (12 atoms, 8 bands, 134 irreducible k-points): 3 s on 4 vCPUs (AMD EPYC).", "Together these used 5.0 vCPU-hours."]}}